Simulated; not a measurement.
{"film": "amorphous In–Si oxide (In:Si = 5:1)", "defect": "one added H", "series": "Added H atoms in amorphous In–Si oxide (In:Si = 5:1), from site to site", "method": "Plane-wave PAW DFT in our DFT code, at the one k-point (¼, ¼, ¼) and at the film's own fixed lattice. r²SCAN found the structures, with the middle of a smooth cutoff at 330 eV in the searches and then at 540 eV. HSE06, DD-PBE0 and HISS are single points at those structures, at 510 eV. DD-PBE0 has 1/ε∞ = 0.274 of exact exchange, by the film's calculated ε∞, and HISS is a double range-separated hybrid. An even number of electrons was relaxed without spin, and then tested for a lower magnetic state in r²SCAN, but in the hybrids only at saddles with a narrow gap. \"HSE06, relaxed\" is no single point, but has each structure converged again in HSE06. At each charge DFT relaxed starting structures about the site, and for a full shell that stayed there a learned potential proposed more. The lowest form at the site was taken, which needn't be the lowest in the cell. Where hops were searched, it then settled, step by step, into any lower minimum that it reaches with its electrons kept, either over less than 0.2 eV or, if that minimum is no hop away, by a way no higher than its lowest hop. Values are for the settled form unless they say otherwise. H was searched throughout one sphere, of radius 3.5 Å about an O, so its forms lie at different places. At +1 it's a hydroxyl. At −1 it was searched as H⁻ on metal, and separately as a hydroxyl beside two electrons that metals trap within 4.2 Å of the H, and a level takes the lower of those in each method unless it says otherwise. That second search mostly began by drawing two metals together as the O between them made way, or by making room for a lone pair on any Sn, Sb or Ge. It had no learned potential, hops or settling, so how fast its form arises is unknown, and charge 0 wasn't started from it. A formation energy has the Fermi level at the conduction edge, counts O from ½O₂ and H from ½H₂ at rest, and has Kumagai and Oba's correction for a charge's images. A level (q/q′) is the Fermi level at which those charges tie. Levels are counted from the same method's conduction edge in the perfect cell, with its atoms at rest, so a negative one is in the gap and a positive one in the band. That edge is at Γ, from a 2×2×2 mesh. Electrons that spread over more than a quarter of the atoms are the band's, and give no value. Atoms' shares and charges, lengths and harmonic wavenumbers are r²SCAN's. A free energy adds the ideal gas and three modes for each atom that comes or goes, and no other change in the film's vibrations or edges. To see whether the glass itself had relaxed, each full shell's form was undone, with any missing O put back in the best of up to 25 holes. A form one hop away wasn't, and may include such a gain. It's the end of one of the lowest few hops, and others may end lower. A metal counts as bonded to O and to H within 2.65 and 2.45 Å for In and 2.15 and 1.95 Å for Si. A bond to O is broken or made if it passes that by 0.15 Å on both sides. Coordinates are in Å from the O, the vacant site, the H or the middle of two H.", "film's_making": "The film is modelled by 6 cubic and periodic cells of 155 atoms, with no surface and no hydrogen of their own. They're fully oxidised (In at +3, Si at +4), so no cation dopes them, and they have no carriers. A learned potential cooled each from a melt, at 30 K/ps from 1,900 to 700 K, at no pressure. Its cations began mixed at random, and cells so small can't show whether they would separate. r²SCAN relaxed the cells to zero pressure, though a cube keeps a shear stress, mostly of 1 to 2 GPa, and aged them: it put a vacancy (neutral, and +2) or a proton at each O, or a hydride beside each metal atom, relaxed, undid that and relaxed again, and kept forms that were over 0.04 eV lower with no O–O or metal–metal bond. A wider search can still find lower ones. A sputtered or ALD film isn't made so, and its structure may differ.", "known_errors": "A random sample of defects was repeated, across some tens of amorphous oxides of In or Sn with various other cations. At the same structures, 34 r²SCAN levels differed in VASP by 0.03 eV, and 70 formation energies by 0.05 (root mean squares; 2 and 4% of the gap). From each method's conduction edge, 136 levels lay on average 0.53 eV higher in r²SCAN than in the RPA with G₀W₀'s edge, and 0.38 higher in HSE06 (20 and 14% of G₀W₀'s gap). DD-PBE0's and HISS's differed from the RPA's by 2 and 4% of it (root mean squares), though their gaps are 19 and 23% wider. None of those was a one-electron level, or that of a hydroxyl's own search. At 16 sites in ten oxides with other cations than In, Ga and Zn, about 50% more starts were added to r²SCAN's search for a hydroxyl at −1. Fourteen kept their energy within 0.05 eV. One came out 0.09 eV higher, and one 0.74 lower, which lowers its level by about a third of r²SCAN's gap. The following tests are of the same methods in amorphous In–Ga–Zn oxides. At 34 sites r²SCAN's search was repeated with twice the effort and another seed. Of their 60 forms, 49 kept their energy within 0.05 eV. Seven came out lower, by up to 0.4 eV (about 30% of r²SCAN's gap), and four higher, by up to 0.75. Forms in five compositions were relaxed again in cells eight times as large, in r²SCAN at the lower cutoff and with no new search. Some bare vacancies then gave their electrons to the band, and fell by 0.4 to 1.5 eV (30% of r²SCAN's gap or more), so the small cell can hold forms that a film wouldn't. They were all three neutral ones whose filled level lay within 0.3 eV of the conduction edge, three of 13 from there to 0.7, and seven of nine at +1 within 0.6, but none of 13 deeper forms. With electrons kept at the defect, 39 levels moved by 0.05 eV (root mean square; 4% of that gap), and 81 formation energies by 0.06, but 20 others, in which more than five atoms move over 0.5 Å, by 0.18 (15%). Those tests were made before the hydroxyl was searched at −1. With about twice the starts its energy stayed within 0.05 eV at 17 of 24 sites, fell at six, by up to 0.3 eV (about 25% of r²SCAN's gap), and rose at one, by 0.4. A site then also starts from the whole cell's other minima, which lowered about one in eight, by a median of 0.3 eV and up to 1.2. Others may be missed by as much. In cells eight times as large, 20 forms with two electrons trapped beside one H were relaxed again too. Five of the nine whose filled level lay over r²SCAN's conduction edge or within 0.3 eV of it gave them to the band, but none of 11 deeper ones. With their electrons kept, their levels moved by 0.05 eV (root mean square; 3% of r²SCAN's gap). With the hydroxyl, 13 r²SCAN levels differed in VASP by 0.02 eV (2% of the gap), and 11 lay on average 0.57 eV over the RPA's, HSE06's 0.36 over, DD-PBE0's 0.04 under and HISS's 0.06 over (19, 12, 1 and 2% of G₀W₀'s gap). The correction for images puts its whole charge at the H, which by a model of two point charges lowers its level by about 0.02 eV.", "lab_check": "Nothing that this method gives for defects in this film has been checked against measurements. Against six measured amorphous oxides with Sn or Mg, HSE06's gaps were on average 31% too narrow, and HISS's and DD-PBE0's 12 and 15% off (root mean squares). What follows is of the same method in oxides of In, Ga and Zn alone. We found no measured thermodynamic level or formation energy of this defect in an amorphous film, so those and their trends with composition are unchecked. r²SCAN and HSE06 make H a shallow donor in crystalline ZnO, In₂O₃ and β-Ga₂O₃, as H or muonium is observed to be, while DD-PBE0 and HISS put its (+1/−1) level 0.3 eV under β-Ga₂O₃'s conduction edge. In dense amorphous InGaZnO₄ each method makes the lowest H⁺ stabler than the lowest H⁻ up to the conduction edge, in all eight cells, and in HSE06 no neutral atom was stable at any of 58 sites, as measured carriers and muons imply. A hydroxyl beside two trapped electrons, which was searched after that check, is stabler than the cell's lowest H⁺ at the edge in one of them in DD-PBE0 and HISS, and in none in r²SCAN or HSE06. With no bar set, H⁻'s filled level there (at the 50 or so sites where it stood out from the valence band) was on average 27% shallower in HSE06 than a measured state that grows with H but may be OH's, and 3 to 6% deeper in HISS and DD-PBE0. Five of hydrogen's harmonic wavenumbers in crystalline ZnO and In₂O₃ were 5.3% from measured ones in r²SCAN (root mean square, with the stretches' anharmonicity taken out), which just misses our bar of 5%. HSE06's gap of amorphous InGaZnO₄ is 21% under measured ones, and DD-PBE0's and HISS's are 8 to 9% over.", "cell": {"atoms": "In50 Si10 O95", "side_Å": 12.83, "film's_density_g/cm³": 6.14}, "site": "cell 3, site 82, an O that was chosen at random, apart from its cell's others", "cell's_gap_eV": {"r²SCAN": 1.38, "HSE06": 2.37, "DD-PBE0": 3.3, "HISS": 3.31, "HSE06, relaxed": 2.46}, "calculated_static_permittivity_in_the_correction": 13.7, "charges": [{"charge": "+1", "starting_structures": "60, of which 14 went to another place or bonding", "hydrogen_is": "a hydroxyl", "hydrogen": [{"nearest_O_Å": 0.989, "next_O_Å": 1.71, "between_those_O_Å": 2.6, "nearest_O's_metals": "In at 2.08 Å (5 O), In at 2.18 Å (6 O), In at 2.46 Å (6 O)", "Bader_charge_e": 0.64}], "from_the_chosen_site_Å": 1.97, "film's_change": {"furthest_move": "O by 0.74 Å", "move_over_0.5_Å": "2 O", "bonds_broken": "2 In–O", "bonds_made": "2 In–O"}, "atoms_within_3.5_Å_xyz": "H 0.00 0.00 0.00; O 0.27 0.90 -0.30; O 0.34 -1.67 0.10; O -2.48 -0.44 0.45; In 2.19 0.63 -1.31; Si 1.78 -1.78 0.86; In 0.25 2.42 1.13; O -1.18 0.00 -2.72; In -1.69 -2.45 0.59; In 0.00 -1.76 -2.51; O 2.95 -0.85 0.23; In -0.83 2.06 -2.17; O 1.69 -1.35 2.46; O 1.91 -1.16 -2.43; O -1.78 -2.33 -1.59; In -2.98 -0.47 -1.57; O -1.66 2.29 1.89", "H's_wavenumbers_cm⁻¹": [3254, 1036, 846], "formation_energy_eV": {"r²SCAN": -1.38, "HSE06": -1.25, "DD-PBE0": -0.87, "HISS": -0.97, "HSE06, relaxed": -1.21}, "of_which_the_images'_correction_in_r²SCAN_eV": 0.07, "to_add_for_a_free_energy_eV": {"for its H, against 0.05 bar of H₂": {"100 °C": 0.44}}}, {"charge": "0", "searched_without": "any start from the hydroxyl beside trapped electrons, which with one electron may be a form too, and the lowest", "starting_structures": "2, of which 2 gave electrons to the conduction band", "no_form": "r²SCAN found none here, and the hybrids weren't tried."}, {"charge": "−1", "searched_as": "H⁻ on metal", "starting_structures": "45, of which 9 gave electrons to the conduction band and 3 went to another place or bonding", "hydrogen_is": "H on metal", "hydrogen": [{"nearest_O_Å": 2.468, "its_metals": "In at 1.81 Å (5 O), In at 2.27 Å (6 O)", "Bader_charge_e": -0.44}], "from_the_chosen_site_Å": 3.0, "film's_change": {"furthest_move": "O by 0.70 Å", "move_over_0.5_Å": "2 O", "bonds_broken": "1 In–O", "bonds_made": "2 In–O"}, "atoms_within_3.5_Å_xyz": "H 0.00 0.00 0.00; In 1.01 -0.88 1.22; In -0.56 -1.47 -1.63; O -1.51 0.48 -1.89; O 0.27 -2.68 -0.08; O -1.94 1.40 1.50; In -2.75 0.78 -0.33; O -2.46 -1.48 -0.35; O 1.52 -0.90 -2.31; O 2.89 -0.50 0.08; O 1.71 0.85 2.29; O -0.47 -1.44 2.68; O -0.67 3.24 -0.45; In -1.61 -2.75 1.24; Si 2.96 -0.84 -1.54; In 1.29 3.08 -1.05", "H's_wavenumbers_cm⁻¹": [1559, 751, 588], "highest_filled_Kohn–Sham_level_with_over_8%_on_H,_where_near_or_over_the_valence_edge_eV": {"r²SCAN": -1.14, "HSE06": -1.93, "DD-PBE0": -2.82, "HISS": -2.7, "HSE06, relaxed": -2.01}, "formation_energy_eV": {"r²SCAN": 1.06, "HSE06": 1.0, "DD-PBE0": 0.61, "HISS": 0.71, "HSE06, relaxed": 0.94}, "of_which_the_images'_correction_in_r²SCAN_eV": 0.11, "a_lower_form_one_hop_away": {"hop": "H moves among the metals", "barrier_in_r²SCAN_eV": 0.89, "formation_energy_eV": {"r²SCAN": 0.99, "HSE06": 0.83, "DD-PBE0": 0.42, "HISS": 0.42, "HSE06, relaxed": 0.79}}, "to_add_for_a_free_energy_eV": {"for its H, against 0.05 bar of H₂": {"100 °C": 0.29}}}, {"charge": "−1", "searched_as": "a hydroxyl beside two trapped electrons", "starting_structures": "90, of which 27 gave electrons to the conduction band, 20 went to another place or bonding and 8 trapped their charge elsewhere in the film", "hydrogen_is": "a hydroxyl", "hydrogen": [{"nearest_O_Å": 0.968, "next_O_Å": 2.47, "between_those_O_Å": 2.82, "nearest_O's_metals": "In at 2.10 Å (5 O), In at 2.12 Å (5 O)", "Bader_charge_e": 0.61}], "trapped_electrons": {"of_the_highest_filled_level": "In with 2 O has 54% (and gains 1.11 e)"}, "from_the_chosen_site_Å": 3.3, "film's_change": {"furthest_move": "In by 3.08 Å", "move_over_0.5_Å": "1 In", "bonds_broken": "4 In–O", "bonds_made": "1 In–O"}, "atoms_within_3.5_Å_xyz": "H 0.00 0.00 0.00; O -0.19 -0.69 0.65; O 0.90 1.78 1.46; In -0.05 0.16 2.57; O 2.58 0.11 -0.48; In -1.59 -2.23 0.25; O -0.74 1.18 -2.44; O -2.36 -0.92 -1.40; In 2.17 -2.09 -0.95; Si -1.86 0.00 -2.66; O -1.04 3.09 0.22; In 3.00 0.93 1.43; O 1.84 0.01 -2.93; Si 0.30 3.28 1.13", "H's_wavenumbers_cm⁻¹": [3713, 930, 510], "trapped_electrons'_Kohn–Sham_level_eV": {"r²SCAN": -0.68, "HSE06": -1.19, "DD-PBE0": -2.03, "HISS": -1.67, "HSE06, relaxed": -1.35}, "formation_energy_eV": {"r²SCAN": -0.21, "HSE06": -0.49, "DD-PBE0": -0.84, "HISS": -0.64, "HSE06, relaxed": -0.54}, "of_which_the_images'_correction_in_r²SCAN_eV": 0.09, "to_add_for_a_free_energy_eV": {"for its H, against 0.05 bar of H₂": {"100 °C": 0.43}}, "relaxed_at_+1,_in_r²SCAN_at_the_lower_cutoff": {"over_the_form_given_at_+1_eV": 1.99, "film's_furthest_atom_from_its_first_place_Å": 2.75}}], "level_(+1/−1)_from_the_conduction_edge_eV": {"r²SCAN": 0.58, "HSE06": 0.38, "DD-PBE0": 0.02, "HISS": 0.16, "HSE06, relaxed": 0.33}, "that_level_with_each_form_at_−1_eV": {"searched as H⁻ on metal": {"r²SCAN": 1.22, "HSE06": 1.13, "DD-PBE0": 0.74, "HISS": 0.84, "HSE06, relaxed": 1.07}, "searched as a hydroxyl beside two trapped electrons": {"r²SCAN": 0.58, "HSE06": 0.38, "DD-PBE0": 0.02, "HISS": 0.16, "HSE06, relaxed": 0.33}}, "that_level_with_the_lower_forms_one_hop_away_eV": {"r²SCAN": 0.58, "HSE06": 0.38, "DD-PBE0": 0.02, "HISS": 0.16, "HSE06, relaxed": 0.33}, "stable_charge_at_the_conduction_edge,_before_any_hop": {"r²SCAN": "+1", "HSE06": "+1", "DD-PBE0": "+1", "HISS": "+1", "HSE06, relaxed": "+1"}, "those_methods_agree_on_it": true, "notes": ["In the second form at −1, the film doesn't go back once the defect is undone, but in r²SCAN stays 1.10 eV over where it began."], "note_on_the_runs": "A run of rough relaxations has up to four, with the time of all and the steps of the longest.", "run_times": ["rough r²SCAN relaxations of a search, in our DFT code, 58 runs (155 to 156 atoms): 64 to 3,026 s each on 4 vCPUs (AMD EPYC, Intel Xeon).", "relaxations with a learned potential, and not DFT, 2 runs (156 atoms): 7 s each on one shared H100.", "r²SCAN relaxation and single point, in our DFT code, 7 runs (155 to 156 atoms): 154 to 477 s each on 8 vCPUs (AMD EPYC, Intel Xeon).", "single points in HSE06, DD-PBE0, HISS, with the search for lower states, in our DFT code, 3 runs (156 atoms): 738 to 816 s each on 16 vCPUs (AMD EPYC).", "HSE06 relaxation and single point, in our DFT code, 3 runs (156 atoms): 455 to 832 s each on 16 vCPUs (AMD EPYC, Intel Xeon).", "r²SCAN force constants by finite differences, in our DFT code, 3 runs (156 atoms): 201 to 748 s each on 8 vCPUs (AMD EPYC, Intel Xeon).", "the molecule H₂ in each method, in our DFT code (2 atoms): 158 s on 8 vCPUs (AMD EPYC).", "single points in HSE06, DD-PBE0, HISS, with the search for lower states, in our DFT code (155 atoms): 51 s on one H100.", "HSE06 relaxation and single point, in our DFT code (155 atoms): 26 s on one H100.", "single points in r²SCAN, HSE06, DD-PBE0, HISS, with the search for lower states, in our DFT code (155 atoms): 2,257 s on 32 vCPUs (AMD EPYC).", "single points in HSE06, with the search for lower states, in our DFT code (155 atoms): 869 s on 32 vCPUs (AMD EPYC)."]}